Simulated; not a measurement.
{"formula": "Ba", "space_group": "Im-3m", "property": "the elastic constants, and the bulk, shear and Young's moduli", "method": {"name": "small strains, starting from the crystal as relaxed in r²SCAN+rVV10", "program": "our DFT code", "run_in": "r²SCAN+rVV10", "as_run": ["Our DFT code strained the relaxed crystal, in r²SCAN+rVV10."], "in_general": "The cell is strained slightly along each independent direction, its atoms are relaxed, and the elastic constants are read from the stresses, in the ground state's own method and magnetic order. The moduli are Hill's means for a dense polycrystal at 0 K. They say how a perfect crystal gives at first, and nothing of when it yields or breaks. Our DFT code, VASP or ABINIT gives the forces and stresses, and our own scripts fit the constants to them. Outside our DFT code they also relax the atoms, and they correct VASP's stress for its cutoff."}, "notes": ["Our DFT code strained the relaxed crystal, in r²SCAN+rVV10."], "structure": {"cell": {"a": 5.006}, "sites": [["Ba", "2a", 0, 0, 0]], "relaxed_in": "r²SCAN+rVV10", "starting_structure": "a measured one from the Crystallography Open Database"}, "values": {"bulk_modulus_in_GPa": 9, "shear_modulus_in_GPa": 6, "Young's_modulus_in_GPa": 15}, "notes_on_the_results": {"notes": ["Elastic constants in GPa (atoms relaxed under strains of about 2%): C₁₁ = 13.3, C₁₂ = 6.5, C₄₄ = 9.3.", "A polycrystal, by Hill's mean: bulk modulus 8.8 GPa, shear modulus 6.3 GPa, Young's modulus 15.1 GPa, Poisson's ratio 0.21."]}, "run_times": {"this_calculation": ["Our DFT code, r²SCAN+rVV10 relaxation in a fixed cell for the elastic constants, 2 runs (1 atom, 19×19×19 k-mesh, 1 step): 6 to 9 s each on 16 vCPUs (AMD EPYC)."]}}